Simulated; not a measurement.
{"formula": "CdS", "space_group": "P6_3mc", "property": "point defect", "of": {"defect": "Ag on Cd's site", "site": ["Cd", "2b", "1/3", "2/3", 0.2502]}, "method": {"name": "r²SCAN+rVV10 supercell at one k-point, searched from several starting structures in PBEsol, corrected for its size, and set against HSE06's band edges", "program": "VASP 6.6.1, with our DFT code for the band edges and the permittivity, and pydefect 0.10.1 for the correction", "known_error": "Twenty-four acceptors' levels were 0.26 eV from measured ones on average, and mostly too deep, and localised holes were up to 0.8 eV too deep; formation energies were 0.5 eV off for Schottky and Frenkel pairs, nearly all in halides, and a like calculation of neutral oxygen vacancies was 0.8 eV off."}, "notes": ["Charges from +3 to −3 were calculated, in a supercell of 56 atoms whose images lie 11.0 Å apart. There, at one mean-value k-point, away from Γ, VASP relaxed 24 defect structures with PBEsol, and then, with r²SCAN+rVV10, the best at each charge that the defect held. A relaxation stops, often at its first step in the second functional, once it is predicted to gain under 4 meV more in the first or 8 meV in the second, and that gain is counted. One that runs out of steps may have up to 50 meV left. The size correction (after Kumagai and Oba) uses a static permittivity of 8.7 to 9.0 by axis. Of two sites it is on the one that is lowest at a charge of −1, by 0.01 eV in PBEsol. Its other charges were started only there, and on another site its levels may differ.", "Where Ag has a partly filled d or f shell, its levels are less sure, since r²SCAN misplaces such a shell.", "Only the nearest neighbours are listed, so longer bonds may be left out.", "The remaining notes are on the crystal's structure and ground state.", "A crystal with this formula and space group has been made, but this one began from another, predicted structure, and needn't have the same arrangement of atoms.", "The gap in r²SCAN+rVV10 is typically 20 to 30% too narrow, by our tests."], "caution": "Some of these results are doubtful; see the notes after them.", "structure": {"cell": {"a": 4.141, "c": 13.489}, "sites": [["Cd", "2a", 0, 0, 0], ["Cd", "2b", "1/3", "2/3", 0.2502], ["S", "2a", 0, 0, 0.188], ["S", "2b", "1/3", "2/3", 0.4382]], "relaxed_in": "r²SCAN+rVV10", "starting_structure": "a calculated one from the Alexandria database"}, "values": {"host_band_gap_eV": 2.18, "stable_charges": [0, -1], "further_charges_may_be_stable": true, "transition_levels": [{"charges": "0/-1", "above_valence_band_eV": 0.97, "below_conduction_band_eV": 1.21, "kind": "hole localised at the defect"}], "formation_energy_with_fermi_level_at_valence_band_top_eV": {"0": 0.82, "-1": 1.79}, "formation_energy_with_fermi_level_in_mid_gap_eV": 0.7, "growth_for_these_energies": {"favours_the_defect": "most", "chemical_potentials_from_elements_at_0_K_eV": {"Ag": -0.12, "Cd": -1.49}, "in_equilibrium_with": ["solid AgS₂ (structure by analogy)", "solid Ag₂S from the Materials Project"]}, "unpaired_electrons": {"0": 1, "-1": 0}}, "ground_state": {"method": "r²SCAN+rVV10", "program": "our DFT code", "energy_above_hull_meV_per_atom": 0, "magnetic_order": "none"}, "notes_on_the_results": {"notes": ["Aligned by the mean electrostatic potential, HSE06's valence-band top lies 0.37 eV below r²SCAN+rVV10's, and its conduction-band bottom 0.26 eV above r²SCAN+rVV10's, whose gap is 1.55 eV with the supercell's settings. Unless it is said below, a deep level stays put while those edges move, so its depth changes by that edge's shift.", "At the level (0/−1) the hole is localised on and around one Ag (one with 4 S neighbours). Its energy is taken from the orbital that it empties, in the distorted cell with that orbital filled, since r²SCAN would spread it out, and moves with the valence-band top from r²SCAN to HSE06. In our tests holes that spread this far over their neighbours came out 0.2 to 0.3 eV too deep in a cell of the usual size. It isn't known whether the defect can turn positive, since no starting structure put a second hole into the first one's distortion.", "At a charge of −1, it has 4 S at 2.51 Å, where Cd had 4 S at 2.53 Å. At a charge of 0 the defect has the localised hole. 40% of its orbital is on one Ag, with 31% in all on two S nearby. The Ag's 4 bonds to S, of 2.51 Å, change by between −0.05 and +0.03 Å.", "The following capture's numbers are only for information, and aren't settled, since the carrier is loosely trapped, and in GaN such a one's emission came out 0.8 eV too low. At a charge of 0 the defect can capture an electron from the conduction-band bottom, which frees 1.21 eV. The atoms then move, by 2.4 amu^½ Å in mass-weighted distance, and give 0.25 eV to phonons, so the emission peaks at 0.96 eV. Of that relaxation, 0.11 eV is the correction for the cell's size, mostly for the ions' polarisation beyond it. The motion and its forces are only those within the cell. By the forces that set off that motion, the phonons' mean energy is 27 meV, and so the Huang–Rhys factor is 9.2. That makes the band 0.19 eV wide at half its height in the cold, and 0.28 eV at 300 K. The two states' parabolas cross 0.93 eV up, which is the classical barrier to capture without light. Any error in HSE06's gap passes into these energies.", "With the Fermi level less than 0.39 eV below the conduction-band bottom its energy is below zero, so it would form until it had pushed the Fermi level back."]}, "run_times": {"this_property": ["Our DFT code, r²SCAN single point, 2 runs (8 atoms): 5 s (72 k-points) and 13 s (243 k-points) on 4 vCPUs (AMD EPYC).", "Our DFT code, r²SCAN single point with band energies, 3 runs (8 atoms): from 8 s (72 k-points, bands at 46 k-points) to 10 s (147 k-points, bands at 4 k-points) on 4 vCPUs (AMD EPYC), summing to 27 s.", "Our DFT code, HSE06 single point (8 atoms, 72 k-points): 27 s on 16 vCPUs (AMD EPYC).", "Our DFT code, r²SCAN DFPT Γ-point phonons, permittivity and Born charges with their ground state (8 atoms, 98 k-points, 300-point k-mesh for the density and further k-points of its own for the field's response): 65 s on 16 vCPUs (AMD EPYC).", "pydefect, finite-size charge corrections, 32 runs: 2 to 4 s each on 4 vCPUs, summing to 84 s.", "Its runs, timed or not, include those on the perfect crystal, and any on an element, but not those behind its hull of competing phases."]}}